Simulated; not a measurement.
{"formula": "Ni12AlSn3", "space_group": "P4/mmm", "property": "Bader charges", "method": {"name": "r²SCAN, with Bader's analysis of the density", "program": "our DFT code", "known_error": "In our tests on over 100 crystals, our DFT code's and VASP's mean charges of an element differed by 0.01 e in the median, and by about 0.3 e at most, in perchlorates, where our DFT code's match a calculation with all the electrons."}, "notes": ["Sites are numbered by element in the order of the structure's list, and are given only where an element's atoms differ by 0.05 e or more.", "A Bader charge is not an oxidation state: in a salt it's usually smaller, and in an alloy it also counts how the atoms share the space.", "Our own script averages the atoms' charges, and gives any maximum of the density on a bond between two like atoms of a non-metal or metalloid to those atoms.", "Electrons between the atoms, as in an electride, count as an atom's unless the density has a maximum there.", "The values leave out spin–orbit coupling."], "caution": "The crystal's structure or ground state is in some doubt; see the notes after the results.", "structure": {"cell": {"a": 3.659, "c": 14.531}, "sites": [["Ni", "1a", 0, 0, 0], ["Ni", "1b", 0, 0, 0.5], ["Ni", "2g", 0, 0, 0.2447], ["Ni", "4i", 0, 0.5, 0.115], ["Ni", "4i", 0, 0.5, 0.372], ["Al", "1c", 0.5, 0.5, 0], ["Sn", "1d", 0.5, 0.5, 0.5], ["Sn", "2h", 0.5, 0.5, 0.2438]], "relaxed_in": "r²SCAN", "starting_structure": "a calculated one from the Alexandria database"}, "values": {"mean_charges_e": {"Ni": -0.31, "Al": 1.99, "Sn": 0.58}, "charges_of_unlike_sites_e": {"Ni1": -0.44, "Ni2": -0.2, "Ni3": -0.21, "Ni4": -0.48, "Ni5": -0.19}, "mean_basin_volumes_Å3": {"Ni": 12.1, "Al": 5.3, "Sn": 14.6}}, "ground_state": {"method": "r²SCAN", "program": "our DFT code", "energy_above_hull_meV_per_atom": 10, "magnetic_order": "ferromagnetic", "kind_of_order_is_decided_in_this_method": false}, "notes_on_the_results": {"notes": ["The remaining notes are on the crystal's structure and ground state.", "The magnetic order is undecided, since the lowest states are too close to rank with confidence. DFT often gives a metal weak moments that the real one lacks, so this one's may not be real."]}, "run_times": {"this_property": ["Our DFT code, r²SCAN single point with Bader charges (16 atoms, 1,296 k-points, spin-polarised): 2.1 min on 16 vCPUs (AMD EPYC)."]}}